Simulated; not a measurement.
{"formula": "GdNi(SO4)(OH)3", "space_group": "Pnma", "property": "magnetic ground state among collinear orders", "method": {"name": "r²SCAN+U (U = 2.4 eV on Ni)", "program": "dft", "known_error": "On oxides and halides with a U in our tests, it told rightly whether a magnet has a net moment or is an antiferromagnet in 158 of 184, missed measured ordered moments by 0.3 μB on average, and gave an order to 10 of 11 that really have none. Its competing phases and elements may have used any of our builds. Put on one zero, their energies agreed within 0.13 meV per atom in nine of ten, but about one magnetic run in fifty ended in another state."}, "notes": ["The moments are spins alone, and a site's is that within a sphere whose radius is about 0.4 of its atom's shortest bond.", "In our tests on oxides, the gap in r²SCAN with a U missed measured ones by 0.5 eV on average, and was about as often too wide as too narrow."], "caution": "Some of these results are doubtful; see the notes after them.", "values": {"magnetic_order": "antiferromagnetic", "kind_of_order_is_decided_in_this_method": false, "net_moment_μB_per_formula_unit": 0.0, "site_moments_μB": {"Gd": [6.88, -6.88], "Ni": [1.71, -1.71]}, "list_of_orders": [{"order": "the ground state's order (spins opposed in all of the Ni–Ni pairs at 3.62 Å, all at 6.27 Å, all of the Gd–Gd pairs at 3.70 Å and none at 6.32 Å)", "energy_meV_per_magnetic_atom": -4.1}, {"order": "spins opposed in all of the Ni–Ni pairs at 3.62 Å, all at 6.27 Å, all of the Gd–Gd pairs at 3.70 Å and all at 6.32 Å", "energy_meV_per_magnetic_atom": -4.1}, {"order": "spins opposed in all of the Ni–Ni pairs at 3.62 Å, none at 6.27 Å, all of the Gd–Gd pairs at 3.70 Å and none at 6.32 Å", "energy_meV_per_magnetic_atom": -4.1}, {"order": "Gd opposed to Ni", "energy_meV_per_magnetic_atom": -0.9}, {"order": "parallel spins", "energy_meV_per_magnetic_atom": 0}]}, "structure": {"cell": {"a": 7.069, "b": 7.233, "c": 10.366}, "sites": [["Gd", "4c", 0.2413, 0.25, 0.197], ["Ni", "4a", 0, 0, 0], ["H", "4c", 0.2273, 0.25, 0.9246], ["H", "8d", 0.0225, 0.0514, 0.7638], ["S", "4c", 0.1221, 0.25, 0.5537], ["O", "4c", 0.0547, 0.25, 0.4173], ["O", "4c", 0.1252, 0.25, 0.9875], ["O", "4c", 0.4636, 0.25, 0.8548], ["O", "8d", 0.0457, 0.5638, 0.8094], ["O", "8d", 0.2378, 0.0818, 0.5753]], "relaxed_in": "r²SCAN+U (U = 2.4 eV on Ni)", "starting_structure": "a measured one from the Crystallography Open Database"}, "ground_state": {"method": "r²SCAN+U", "program": "dft", "energy_above_hull_meV_per_atom": 0}, "notes_on_the_results": {"notes": ["By their coarse meshes of k-points, the list's energies can be several meV off.", "The magnetic order is undecided, since the lowest states are too close to rank with confidence. One of them has a net moment of 3.5 μB per formula unit, and the values are for another. Ni spins are opposed in all of the Ni–Ni pairs at 3.62 Å. Gd spins are opposed in all of the Gd–Gd pairs at 3.70 Å.", "This is the lowest state found from 36 collinear starts. The list's distances and energies, per Gd or Ni atom, are from rougher runs with fewer k-points, on the structure relaxed from parallel spins. With the full k-points, and relaxed only where that promised a gain, this state lies 4.1 meV per Gd or Ni atom below parallel spins. Relaxing this order promised next to no gain, so its structure is the one to which the parallel start relaxed. In rougher runs, whose k-points may differ, another magnetic order lies only 1.9 meV per Gd or Ni atom above the one that is given, and has a gap in r²SCAN+U that is about 0.4 eV narrower. The list leaves out further states, from −4.1 up."]}}